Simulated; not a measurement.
{"property": "capture of carriers at a defect's level", "host": "α-Al₂O₃", "formula": "Al2O3", "space_group": "R-3c", "defect": "Re on a site of Al", "symbol": "Re_Al", "level": "(+3/+2)", "series": ["Capture at the levels of Re_Al in α-Al₂O₃", "Capture at the (+3/+2) level of Re_Al in α-Al₂O₃, alone and with a neighbouring defect", "Capture at the (+3/+2) level of defects on a site of Al in α-Al₂O₃", "Capture at the (+3/+2) level of Re on a cation's site, in several hosts"], "method": "Every value is calculated by DFT, and not measured, in our plane-wave PAW DFT code. Each is under its method's name: the screened hybrid HSE06; DD-r²SCAN, which is r²SCAN with a share of 1/ε∞ = 0.322 of unscreened exact exchange; the middle-range hybrid HISS; or plain r²SCAN, whose gap is too narrow. The cell has 190 sites, on r²SCAN's lattice, with one mean-value k-point and smooth cutoffs centred on 510 eV (HSE06 and HISS) and 540 eV (DD-r²SCAN and r²SCAN). Each charge's start came from a search of many sites, shapes and spins in r²SCAN and HSE06. HSE06 relaxed those starts. To find two states that a downhill path joins, one charge's structure is then given the other charge and relaxed. Each method relaxed both states at those spins, and followed each along the line through the minima, with closed shells kept unpolarised. Lower electronic states were searched for at both minima's structures, and not at the other points. The points take a looser SCF tolerance than the default, which moved a test's energy by under 0.2 meV. Where the carrier leaves its orbital on the defect, the difference of the two curves is extended as a straight line. Levels have Kumagai and Oba's correction (Phys. Rev. B 89, 195205), and count from that method's own band edges. The ions beyond the cell are added, as a second vibration that a point charge displaces, to the relaxation energies, Huang–Rhys factors, light, barriers and cross-sections. Cross-sections follow Alkauskas, Yan and Van de Walle (Phys. Rev. B 90, 075202), on each method's anharmonic curves. All take HSE06's electron–phonon coupling with the bands within 26 meV of the edge, uncorrected for the cell's charge, and a point charge's Sommerfeld factor at HSE06's harmonic mean mass. That analysis is by our own code. There is no spin–orbit coupling, dispersion term, vibrational entropy or narrowing of the gap by vibrations.", "lab_check": {"result": "This kind missed most of the marks that were set before it was compared with measurements. Only its levels passed. The figures are HSE06's, mostly for Si, Ge and GaN, and no gate oxide or silicon nitride was checked.", "levels": "Passed in HSE06 and DD-r²SCAN, and missed in the other two. 55 of 57 were found, and missed by 0.13 eV on average (10% of the gap), and by up to 0.67. DD-r²SCAN's missed by 0.13, HISS's by 0.18 and r²SCAN's by 0.28. Differences within a host missed by 0.14 eV, which is 90% of their mean size, though those over 0.2 eV had the right sign in 93% of pairs. The only three in oxides (Ga₂O₃ and ZnO) were all about 0.4 eV too shallow (34 to 71% of their depth). HSE06's gaps of GaN and AlN are 8% too narrow, and the other hybrids' 5 to 16% too wide. Oxides' gaps may be further off.", "relaxation_energies": "Missed. 20 were too large by 0.17 eV on average (53% of the measured mean), as an offset and not a factor, and the other hybrids' were larger still. In GaN about 0.07 eV of that comes from how the measured ones are defined. Changes within a host were good to 28%, and those over 0.1 eV had the right sign in 96% of pairs. Ten phonon energies were 37% too low, largely as they leave out the ions beyond the cell.", "light": "Missed. All 16 energies were too low, by 0.45 eV on average (17%; DD-r²SCAN's missed by 12% and HISS's by 11%) and by up to 1.3 in ZnO, though changes over 0.2 eV within a host all had the right sign. Ten widths in GaN were within 11% on average, but their order was unreliable.", "cross_sections": "Missed badly. 30 of 44 got a value. The 16 that release under three times their relaxation energy were off by a median factor of 10, and by up to 10⁵. The other 14 were off by a median factor of about 6,000, and by up to 10¹⁰ or more, nearly all too low, as were all 7 at attractive centres.", "barriers": "Missed. The cross-sections' own had a value for only 11, which missed by 0.02 eV on average, or as much as their size. Of the 16 classical barriers on the curves, 8 were under 0.1 eV, and the rest were 0.12 to 2.3 eV. So a high barrier or a small cross-section here doesn't show that the real capture is slow."}, "known_error": "A random sample, of 69 levels of 25 defects, was repeated in HSE06 in a cell about twice as large, at one k-point. In gaps over 2 eV the levels moved by 0.3% of the gap on average, the relaxation energies by 1.5% of their mean and the barriers by 5% of theirs. In narrower gaps those were 1.3%, 7% and 27%, the last mostly in a few cases. Cross-sections typically moved under twofold, but at worst by over 10⁵ (in Ge). By the later, fuller set of those repeats, about one in nine distances between the minima, and one in seven Huang–Rhys factors, moved by 10% or more. Searching 26 crossings in all coordinates changed their barriers by about 20% of their mean, and lowered 5 by over 0.1 eV. In a small cell, VASP's HSE06 repeated 172 sums of the two relaxation energies to 0.3% of their mean in the wider gaps, and to 0.5% in the narrower. In one more it ended in another electronic state, and was 55% higher. A barrier that rests on an extended curve is rough. Searching 47 defects again, with three times the random moves, found a state that was over 0.1 eV lower at 5 of their 154 stable charges (3%), all in oxides.", "definitions": "Q is the mass-weighted distance along the straight line from the higher charge's minimum (x = 0) to the lower's (x = 1). A charge's relaxation energy is its energy at the other's structure above its own minimum. Its phonon energy is from the cell's curvature along Q about that minimum, and its Huang–Rhys factor counts the phonons in its relaxation. A barrier on the curves is the least classical energy at which the two states meet, with the carrier at its band's edge. Tunnelling or a crossing off the line can make a real activation energy far lower, and a repulsive centre's field adds to it. Marcus's is (released − λ)²/4λ, for the mean relaxation energy λ, where the two are within twofold. A capture is inverted if it releases more than the final charge's relaxation energy. Light's energies are vertical ones, between the level and that band's edge. They're given where they lie in the gap and both charges keep the carrier on the defect, and don't show that it glows. A width is at half height, for a Gaussian. It takes one vibration along the line for all those in the cell, and so is narrower than they would give wherever soft and stiff ones both take part. A cross-section is for direct capture by many phonons alone, into one final structure, and is the coefficient over √(3kT/m), with the density-of-states mass. It leaves out capture through excited or hydrogen-like states, other vibrations, Auger capture and light, so a real one can be far larger. The carrier is taken to be in its band, though many oxides trap holes by themselves. A host's atom between the sites, with an empty site beside it, has sometimes just swung aside by about 1 Å, with its bonds whole. A small v is a vacancy.", "notes_with_values_in_HSE06_unless_they_name_another_method": ["Some of these results are doubtful; see the notes after them."], "band_gap_eV": {"HSE06": 8.11, "DD-r²SCAN": 10.15, "HISS": 9.45, "r²SCAN": 7.15}, "level_above_valence_band_eV": {"HSE06": 1.16, "DD-r²SCAN": 1.85, "HISS": 1.47, "r²SCAN": 0.59}, "distance_between_the_minima_u½Å": {"HSE06": 1.13, "DD-r²SCAN": 1.18, "HISS": 1.17, "r²SCAN": 1.09}, "longest_move_of_an_atom_Å": {"HSE06": 0.12, "DD-r²SCAN": 0.13, "HISS": 0.12, "r²SCAN": 0.13}, "part_of_each_relaxation_energy_from_ions_beyond_the_cell_eV": 0.39, "states": [{"charge": 3, "net_spin_μB": 1, "structure_in_HSE06": "One Re lies on a 6-fold site of Al, with 6 O at 1.78 to 1.97 Å.", "relaxation_energy_eV": {"HSE06": 1.11, "DD-r²SCAN": 1.22, "HISS": 1.23, "r²SCAN": 0.99}, "phonon_energy_meV": {"HSE06": 71, "DD-r²SCAN": 73, "HISS": 74, "r²SCAN": 68}, "Huang_Rhys_factor": {"HSE06": 14.0, "DD-r²SCAN": 15.0, "HISS": 15.0, "r²SCAN": 12.0}}, {"charge": 2, "net_spin_μB": 2, "structure_in_HSE06": "One Re lies on a 6-fold site of Al, with 6 O at 1.87 to 1.99 Å.", "relaxation_energy_eV": {"HSE06": 1.15, "DD-r²SCAN": 1.25, "HISS": 1.26, "r²SCAN": 1.06}, "phonon_energy_meV": {"HSE06": 71, "DD-r²SCAN": 72, "HISS": 73, "r²SCAN": 67}, "Huang_Rhys_factor": {"HSE06": 14.0, "DD-r²SCAN": 16.0, "HISS": 15.0, "r²SCAN": 14.0}}], "electron_capture": {"reaction": "Re_Al(+3) + e⁻ → Re_Al(+2)", "centre": "attractive", "energy_released_eV": {"HSE06": 6.95, "DD-r²SCAN": 8.3, "HISS": 7.97, "r²SCAN": 6.56}, "barrier_rests_on_an_extended_curve_in": "HSE06, DD-r²SCAN and HISS", "barrier_on_the_curves_eV": {"HSE06": "over 2.5", "DD-r²SCAN": "over 2.5", "HISS": "over 2.5", "r²SCAN": "over 2.5"}, "Marcus's_barrier_eV": {"HSE06": "over 2.5", "DD-r²SCAN": "over 2.5", "HISS": "over 2.5", "r²SCAN": "over 2.5"}, "emitted_light_eV": {"HSE06": 5.8, "DD-r²SCAN": 7.05, "HISS": 6.71, "r²SCAN": 5.5}, "its_width_at_0_K_eV": {"HSE06": 0.73, "DD-r²SCAN": 0.75, "HISS": 0.76, "r²SCAN": 0.71}, "absorbed_light_that_frees_the_carrier_eV": {"HSE06": 8.07, "DD-r²SCAN": 9.53, "HISS": 9.21}, "doubts_on_the_cross_section": "In HSE06 the capture releases over three times its relaxation energy, where one vibration gives far too little, and other routes usually take over. An attractive centre often captures much faster through its hydrogen-like states.", "direct_multiphonon_cross_section_at_300_K_cm²": {"HSE06": "under 1e-24", "DD-r²SCAN": "under 1e-24", "HISS": "under 1e-24", "r²SCAN": "under 1e-24"}, "in_HSE06": {"coupling_eV_per_u½Å": 0.0041, "coupling_taken_at": "Re_Al(+2)", "Sommerfeld_factor_at_300_K": 30.0}}, "hole_capture": {"reaction": "Re_Al(+2) + h⁺ → Re_Al(+3)", "centre": "repulsive", "energy_released_eV": {"HSE06": 1.16, "DD-r²SCAN": 1.85, "HISS": 1.47, "r²SCAN": 0.59}, "barrier_rests_on_an_extended_curve_in": "HSE06, DD-r²SCAN and HISS", "barrier_on_the_curves_eV": {"HSE06": 0.0, "DD-r²SCAN": 0.08, "HISS": 0.01, "r²SCAN": 0.05}, "Marcus's_barrier_eV": {"HSE06": 0.0, "DD-r²SCAN": 0.07, "HISS": 0.01, "r²SCAN": 0.05}, "emitted_light_eV": {"DD-r²SCAN": 0.62, "HISS": 0.24}, "absorbed_light_that_frees_the_carrier_eV": {"HSE06": 2.31, "DD-r²SCAN": 3.1, "HISS": 2.73, "r²SCAN": 1.65}, "doubts_on_the_cross_section": "A point charge overstates the repulsion of so heavy or weakly screened a carrier.", "direct_multiphonon_cross_section_at_300_K_cm²": {"HSE06": 1.8e-21, "DD-r²SCAN": 5.1e-22, "HISS": 1.5e-21, "r²SCAN": 5e-22}, "its_range_among_the_hybrids_in_decades": 0.5, "in_HSE06": {"coupling_eV_per_u½Å": 0.0097, "coupling_taken_at": "Re_Al(+3)", "Sommerfeld_factor_at_300_K": 5.9e-06, "coefficient_at_300_K_cm³_per_s": 1.5e-14, "cross_section_cm²": {"150 K": 5e-23, "450 K": 9.4e-21}, "its_activation_energy_near_300_K_eV": 0.11}}, "agreement_between_methods": {"the_level_lies": {"in the gap's lower half": "HSE06, DD-r²SCAN, HISS and r²SCAN"}, "the_lower_barrier_on_the_curves_is": {"the hole's": "HSE06, DD-r²SCAN, HISS and r²SCAN"}, "the_electron's_capture_is": {"inverted": "HSE06, DD-r²SCAN, HISS and r²SCAN"}, "the_hole's_capture_is": {"inverted": "HSE06, DD-r²SCAN and HISS", "not inverted": "r²SCAN"}, "range_of_λ_among_the_hybrids_as_percent_of_its_mean": 9}, "atoms_in_HSE06": {"orbital_that_takes_the_carrier": "By Löwdin's projections at x = 0.5 and one k-point, which can make like atoms differ, it has 61% on Re1 (mostly d), 9% on O1 (mostly p), 8% on O2 (mostly p) and 5% on O4 (mostly p), and 0% on the half of the atoms that is furthest from the defect.", "bonds_and_near_distances_that_change_most_Å_from_+3_to_+2": ["Al3–O2 2.130 → 1.988", "Al1–O1 2.232 → 2.116", "Al4–O1 2.187 → 2.073", "O1–Re1 1.780 → 1.873", "O2–Re1 1.863 → 1.949", "Al2–O1 1.974 → 1.897"], "columns": "atom | place at x = 0, in Å from the defect's middle | move to x = 1, in Å | moments at x = 0 and 1, in μB | Bader charges likewise", "nearest_atoms": ["Re1 | 0.00 0.00 0.00 | 0.01 0.00 0.02 | 0.70 1.45 | 2.98 2.68", "O1 | 0.78 -1.32 0.91 | 0.09 -0.09 0.00 | -0.01 0.07 | -1.24 -1.41", "O2 | -1.64 -0.03 0.88 | -0.06 -0.05 0.06 | 0.07 0.12 | -1.35 -1.49", "O3 | 0.76 1.45 0.92 | 0.00 0.03 0.01 | 0.09 0.08 | -1.38 -1.43", "O4 | -0.70 1.29 -1.26 | -0.02 0.02 -0.03 | 0.00 0.04 | -1.46 -1.52", "O5 | -0.79 -1.25 -1.27 | 0.02 0.00 -0.01 | 0.03 0.03 | -1.47 -1.50", "O6 | 1.49 -0.01 -1.29 | 0.02 -0.01 -0.02 | 0.05 0.07 | -1.49 -1.52", "Al1 | 2.54 -1.42 -0.47 | -0.04 0.00 0.03 | 0.00 0.01 | 2.59 2.59", "Al2 | -0.08 -2.83 1.83 | 0.03 0.03 -0.03 | 0.00 0.01 | 2.59 2.59", "Al3 | -2.44 -1.40 2.30 | 0.03 0.03 -0.03 | 0.00 0.01 | 2.59 2.59", "Al4 | 2.46 -1.38 2.31 | -0.03 0.00 -0.04 | 0.00 0.00 | 2.59 2.59"]}, "curves_in_HSE06": {"columns": "x | Q in u½Å | the cell's energy in eV above its own minimum, of Re_Al(+3) | of Re_Al(+2). Brackets mark a point that the curve leaves out, as one charge's electrons are changing their state there or before it, and a dash one that wasn't obtained.", "points": ["-1.76 | -1.98 | 2.612 | (6.003)", "-1.31 | -1.48 | 1.410 | (4.120)", "-0.87 | -0.98 | 0.609 | 2.662", "-0.43 | -0.49 | 0.146 | 1.546", "0.00 | 0.00 | 0.000 | 0.757", "0.25 | 0.28 | 0.048 | 0.428", "0.50 | 0.56 | 0.188 | 0.191", "0.75 | 0.85 | 0.417 | 0.048", "1.00 | 1.13 | 0.719 | 0.000", "1.43 | 1.61 | (1.364) | 0.141", "1.88 | 2.12 | – | 0.602", "2.35 | 2.65 | – | 1.404", "2.83 | 3.19 | – | 2.607"]}, "host_crystal": {"primitive_cell_Å": ["-4.7596 0.0000 0.0000", "2.3798 -4.1219 0.0000", "-2.3798 1.3740 4.3321"], "supercell_matrix": [[-2, -3, -1], [0, 2, -1], [3, 0, -1]], "nearest_image_Å": 12.7, "means_over_directions_in_r²SCAN": {"optical_permittivity": 3.1, "static_permittivity": 10.1, "mean_longitudinal_optical_phonon_meV": 108}, "masses_of_one_band_and_valley_in_HSE06": {"electron": {"density_of_states": 0.38, "harmonic_mean": 0.38}, "hole": {"density_of_states": 2.1, "harmonic_mean": 0.9}}}, "notes_on_the_results": {"notes_with_values_in_HSE06_unless_they_name_another_method": ["In DD-r²SCAN and HISS the carrier changes its orbital on the defect between the minima. The curves keep to one orbital, so barriers beyond that change are less sure."]}, "run_times": ["HSE06 relaxation and search for lower electronic states in our DFT code, 3 runs (190 atoms): 29 to 47 s each on one H100.", "HSE06 in our DFT code: both charges' relaxations, the points of both curves, and the searches for lower electronic states (190 atoms): 276 s on one H100.", "HSE06 relaxation of the perfect supercell, and band edges in the primitive cell, in our DFT code (190 atoms): 22 s on one H200.", "HSE06 electron–phonon couplings with the band edges in our DFT code (190 atoms): 159 s on one H100.", "DD-r²SCAN in our DFT code: both charges' relaxations, the points of both curves, and the searches for lower electronic states (190 atoms): 360 s on one H100.", "DD-r²SCAN relaxation of the perfect supercell, and band edges in the primitive cell, in our DFT code (190 atoms): 14 s on one H200.", "HISS in our DFT code: both charges' relaxations, the points of both curves, and the searches for lower electronic states (190 atoms): 339 s on one H100.", "HISS relaxation of the perfect supercell, and band edges in the primitive cell, in our DFT code (190 atoms): 28 s on one H200.", "r²SCAN in our DFT code: both charges' relaxations, the points of both curves, and the searches for lower electronic states (190 atoms): 1,037 s on 32 vCPUs (AMD EPYC 9755).", "r²SCAN relaxation of the perfect supercell, and band edges in the primitive cell, in our DFT code (190 atoms): 12 s on 32 vCPUs (AMD EPYC)."]}